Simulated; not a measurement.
{"formula": "InSbO4", "space_group": "I4_1md", "property": "Mössbauer parameters", "of": {"nucleus": "121Sb"}, "method": {"name": "r²SCAN", "program": "dft", "known_error": "In our tests its isomer shifts missed 16 measured ones by 0.5 mm/s on average, and its quadrupole couplings missed 83 measured ones of various elements, three of them Sb's, by 10% in the median."}, "notes": ["The parameters are for atoms at rest. Velocities are for the γ ray of 37.13 keV. The coupling is eQVzz, for the ground level's tabulated quadrupole moment Q of −543 mb (Stone, IAEA, INDC(NDS)-0833, 2021).", "The isomer shift is against InSb, from the density at the nucleus by a straight line that is fitted to the measured shifts of 16 sites. In our tests that line put InSb itself at +0.47 mm/s, and not at zero. How well it ranks similar crystals hasn't been tested.", "Spin–orbit coupling is left out, which can move the gradients at and beside In and Sb. In our tests it moved some heavy elements' by next to nothing, and Bi's in Bi₂Se₃ by over half.", "The remaining notes are on the crystal's structure and ground state.", "The gap of an oxide of Zn, Cd, In or tetravalent Sn in r²SCAN is often half the real one."], "structure": {"cell": {"a": 6.745, "c": 6.471}, "sites": [["In", "4a", 0, 0, 0], ["Sb", "4a", 0, 0, 0.4865], ["O", "8b", 0, 0.1925, 0.2645], ["O", "8b", 0, 0.1928, 0.7264]], "relaxed_in": "r²SCAN", "starting_structure": "a calculated one from the Open Quantum Materials Database"}, "values": {"sites": {"Sb": {"isomer_shift_mm_per_s": 7.92, "quadrupole_coupling_mm_per_s": -5.74, "Vzz_1e21_V_per_m2": 13.1, "asymmetry": 0.19, "Vzz_axis": "at right angles to c (towards a neighbouring O)"}}}, "ground_state": {"method": "r²SCAN", "program": "dft", "energy_above_hull_meV_per_atom": 39, "magnetic_order": "none"}, "notes_on_the_results": {"notes": ["By Löwdin's projections, Sb's valence shell holds 0.99 s and 1.73 p electrons, of which the p orbital along the axis of Vzz holds 0.58 electrons, and the two across it 0.57 each on average. These counts move charge from anions to cations, so they compare only between sites with like neighbours, and to about 0.03 electron. In our tests an imbalance of under 0.2 electron followed the gradient poorly. In a few test crystals an s electron was worth about −19 mm/s of shift, and a p electron +1.", "The remaining notes are on the crystal's structure and ground state.", "The crystal lies 39 meV per atom above another structure of this formula, one from Alexandria in space group P2_1/c."]}, "run_times": {"this_property": ["r²SCAN single point with electric field gradients (12 atoms, 256 k-points): 11 s on 4 vCPUs (AMD EPYC).", "r²SCAN single point (12 atoms, 256 k-points): 10 s on 4 vCPUs (AMD EPYC).", "Together these used 84 vCPU-seconds."]}}